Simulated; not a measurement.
{"formula": "C2H5O6P", "space_group": "P2_1/c", "property": "electric field gradients and quadrupole couplings", "method": {"name": "r²SCAN+rVV10", "program": "dft", "known_error": "In our tests on 74 crystals, 83 quadrupole couplings of various elements lay typically 10% from the measured ones, and within 25% four times in five, though small ones can be far off."}, "notes": ["The gradients are for atoms at rest. Vzz is the tensor's principal value of largest size. A coupling is the size of eQVzz/h, for the isotope's tabulated quadrupole moment Q (Stone, IAEA, INDC(NDS)-0833, 2021). A site's number counts its element's sites in the structure's order.", "Our tests had no ²H. Where water or a CH₃, NH₃ or NH₄ group turns, a measured coupling is an average, and can be far smaller.", "The remaining notes are on the crystal's structure and ground state.", "In a crystal of molecules, the gap in r²SCAN+rVV10 was typically 35 to 45% narrower than by G₀W₀ in our tests."], "values": {"sites": {"C1": {"Vzz_1e21_V_per_m2": 4.03, "asymmetry": 0.75}, "C2": {"Vzz_1e21_V_per_m2": 4.71, "asymmetry": 0.3}, "H1": {"Vzz_1e21_V_per_m2": 2.34, "asymmetry": 0.17, "isotope": "2H", "quadrupole_coupling_size_MHz": 0.162, "highest_NQR_line_MHz": 0.128}, "H2": {"Vzz_1e21_V_per_m2": 2.58, "asymmetry": 0.09, "isotope": "2H", "quadrupole_coupling_size_MHz": 0.178, "highest_NQR_line_MHz": 0.138}, "H3": {"Vzz_1e21_V_per_m2": 2.6, "asymmetry": 0.11, "isotope": "2H", "quadrupole_coupling_size_MHz": 0.18, "highest_NQR_line_MHz": 0.14}, "H4": {"Vzz_1e21_V_per_m2": 2.3, "asymmetry": 0.16, "isotope": "2H", "quadrupole_coupling_size_MHz": 0.159, "highest_NQR_line_MHz": 0.125}, "H5": {"Vzz_1e21_V_per_m2": 2.53, "asymmetry": 0.1, "isotope": "2H", "quadrupole_coupling_size_MHz": 0.175, "highest_NQR_line_MHz": 0.135}, "P": {"Vzz_1e21_V_per_m2": -3.03, "asymmetry": 0.8}, "O1": {"Vzz_1e21_V_per_m2": 12.4, "asymmetry": 0.21, "Vzz_axis": "at 46° to the line to its nearest atom, an H", "isotope": "17O", "quadrupole_coupling_size_MHz": 7.67, "highest_NQR_line_MHz": 2.28}, "O2": {"Vzz_1e21_V_per_m2": -13.2, "asymmetry": 0.31, "Vzz_axis": "along a", "isotope": "17O", "quadrupole_coupling_size_MHz": 8.2, "highest_NQR_line_MHz": 2.42}, "O3": {"Vzz_1e21_V_per_m2": 16.7, "asymmetry": 0.57, "Vzz_axis": "at 20° to its shortest bond (to C)", "isotope": "17O", "quadrupole_coupling_size_MHz": 10.3, "highest_NQR_line_MHz": 2.94}, "O4": {"Vzz_1e21_V_per_m2": 11.4, "asymmetry": 0.79, "Vzz_axis": "at 35° to the line to its nearest atom, an H", "isotope": "17O", "quadrupole_coupling_size_MHz": 7.07, "highest_NQR_line_MHz": 1.94}, "O5": {"Vzz_1e21_V_per_m2": 8.58, "asymmetry": 0.37, "Vzz_axis": "towards a neighbouring P", "isotope": "17O", "quadrupole_coupling_size_MHz": 5.31, "highest_NQR_line_MHz": 1.55}, "O6": {"Vzz_1e21_V_per_m2": 11.6, "asymmetry": 0.69, "Vzz_axis": "at 35° to the line to its nearest atom, an H", "isotope": "17O", "quadrupole_coupling_size_MHz": 7.16, "highest_NQR_line_MHz": 2.0}}}, "structure": {"cell": {"a": 14.605, "b": 4.647, "c": 8.045, "beta": 104.58}, "sites": [["C", "4e", 0.1166, 0.1658, 0.1103], ["C", "4e", 0.2074, 0.1737, 0.6834], ["H", "4e", 0.0164, 0.6888, 0.4145], ["H", "4e", 0.2008, -0.0392, 0.6238], ["H", "4e", 0.218, 0.1427, 0.8215], ["H", "4e", 0.3487, 0.7085, 1.0079], ["H", "4e", 0.4889, 0.2103, 0.855], ["P", "4e", 0.3632, 0.0182, 0.2781], ["O", "4e", 0.0439, 0.2113, 0.6483], ["O", "4e", 0.1129, 0.5507, 0.5216], ["O", "4e", 0.2841, 0.1804, 0.1409], ["O", "4e", 0.3084, 0.6338, 0.8942], ["O", "4e", 0.4111, 0.6779, 0.6786], ["O", "4e", 0.4306, 0.2363, 0.3934]], "relaxed_in": "r²SCAN+rVV10", "starting_structure": "a measured one from the Crystallography Open Database"}, "ground_state": {"method": "r²SCAN+rVV10", "program": "dft", "energy_above_hull_meV_per_atom": 102, "magnetic_order": "none"}, "notes_on_the_results": {"notes": ["By Löwdin's projections, O1's p orbital along the axis of Vzz holds 1.36 electrons, and the two across it 1.73 each on average; O2's p orbital along the axis of Vzz holds 1.80 electrons, and the two across it 1.49 each on average; O3's p orbital along the axis of Vzz holds 1.34 electrons, and the two across it 1.79 each on average. These counts move charge from anions to cations, so they compare only between sites with like neighbours, and to about 0.03 electron. In our tests such counts followed large changes of a gradient, but not always those of about 10%.", "The remaining notes are on the crystal's structure and ground state.", "Its volume ends 7% smaller than in the measured structure from which it began. The calculation leaves out thermal and zero-point expansion."]}, "run_times": {"this_property": ["r²SCAN+rVV10 single point with electric field gradients (56 atoms, 80 k-points): 26 s on 16 vCPUs (Intel Xeon).", "r²SCAN+rVV10 single point (56 atoms, 80 k-points): 16 s on 16 vCPUs (AMD EPYC).", "Together these used 11 vCPU-minutes."]}}